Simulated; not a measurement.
{"formula": "Ga3AlP4", "space_group": "P-43m", "property": "shifts of the vibrations at Γ with pressure", "method": {"name": "harmonic modes at Γ, from force constants by perturbation theory in r²SCAN, in cells with 2% less and more volume, with the shape and atoms relaxed", "program": "The DFT code, with our own scripts for the modes and their slopes", "known_error": "In our tests on 14 insulators without moments, half of 62 measured slopes, all under 10 cm⁻¹ per GPa, were met within 0.4, and nine in ten within 1.1."}, "notes": ["A Grüneisen parameter is −d ln ν/d ln V, and a slope is that times the frequency over the bulk modulus, both at zero pressure and 0 K.", "In our tests, two codes' Grüneisen parameters differed by up to 0.15 for lines above 170 cm⁻¹, and mostly by up to 0.4 for those from 90 to 150, and none under 90 was compared. For a line near 90 cm⁻¹ that pressure softens fast, they were −5.9 and −4.4.", "Polar modes are taken at their transverse frequencies.", "The remaining notes are on the crystal's structure and ground state.", "The gap in r²SCAN is typically 20 to 30% too narrow, by our tests."], "values": {"highest_mode_slope_cm-1_per_GPa": 6.7, "highest_mode_gruneisen_parameter": 1.36, "least_gruneisen_parameter_of_modes_from_50_cm-1": -0.9, "modes": [{"frequency_cm-1": 107, "symmetry": "T1", "allowed_in": "neither Raman nor infrared", "gruneisen_parameter": -0.9, "slope_cm-1_per_GPa": -1.0, "kinetic_energy_and_motion": "Ga 81%, P 19%"}, {"frequency_cm-1": 129, "symmetry": "T2", "allowed_in": "Raman and infrared", "gruneisen_parameter": -0.8, "slope_cm-1_per_GPa": -1.1, "kinetic_energy_and_motion": "Ga 50%, P 28%, Al 21%"}, {"frequency_cm-1": 281, "symmetry": "T2", "allowed_in": "Raman and infrared", "gruneisen_parameter": 0.93, "slope_cm-1_per_GPa": 3.0, "kinetic_energy_and_motion": "Ga 66%, P 18%, Al 16%"}, {"frequency_cm-1": 352, "symmetry": "T1", "allowed_in": "neither Raman nor infrared", "gruneisen_parameter": 1.52, "slope_cm-1_per_GPa": 6.0, "kinetic_energy_and_motion": "P 81%, Ga 19%; stretches Ga–P"}, {"frequency_cm-1": 354, "symmetry": "T2", "allowed_in": "Raman and infrared", "gruneisen_parameter": 1.38, "slope_cm-1_per_GPa": 5.5, "kinetic_energy_and_motion": "P 75%, Ga 25%; stretches Ga–P"}, {"frequency_cm-1": 362, "symmetry": "E", "allowed_in": "Raman", "gruneisen_parameter": 1.19, "slope_cm-1_per_GPa": 4.9, "kinetic_energy_and_motion": "P 100%; stretches Ga–P"}, {"frequency_cm-1": 374, "symmetry": "A1", "allowed_in": "Raman", "gruneisen_parameter": 1.1, "slope_cm-1_per_GPa": 4.6, "kinetic_energy_and_motion": "P 100%"}, {"frequency_cm-1": 434, "symmetry": "T2", "allowed_in": "Raman and infrared", "gruneisen_parameter": 1.36, "slope_cm-1_per_GPa": 6.7, "kinetic_energy_and_motion": "Al 55%, P 45%; stretches Al–P"}], "bulk_modulus_GPa": 88}, "structure": {"cell": {"a": 5.46}, "sites": [["Ga", "3c", 0, 0.5, 0.5], ["Al", "1a", 0, 0, 0], ["P", "4e", 0.25, 0.25, 0.25]], "relaxed_in": "r²SCAN", "starting_structure": "an ordered model of a disordered alloy, made by putting other elements into a structure from the Materials Project or the Crystallography Open Database and relaxing it with the learned potential PET-OMat"}, "ground_state": {"method": "r²SCAN", "program": "dft", "energy_above_hull_meV_per_atom": 3, "magnetic_order": "none"}, "notes_on_the_results": {"notes": ["A separate calculation of its harmonic spectrum, by frozen waves, found no imaginary mode at its own wavevectors."]}, "run_times": {"this_property": ["r²SCAN relaxation in a fixed cell, 3 runs (8 atoms, 256 k-points): from 7 s to 10 s (both of those: 2 steps) on 4 vCPUs (AMD EPYC), summing to 26 s.", "r²SCAN DFPT Γ-point phonons with their ground state, 3 runs (8 atoms, 5×5×5 k-mesh): 7 to 15 s each on 16 vCPUs (AMD EPYC), summing to 31 s.", "Together these used 10 vCPU-minutes."]}}